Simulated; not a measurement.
{"material": "PdSn₃ on β-Ga₂O₃(100)", "family": "contacts to zinc oxide and gallium oxide", "design": {"semiconductor": "beta-Ga2O3", "face": "(100)", "contact": "PdSn3"}, "name": "PdSn₃ on β-Ga₂O₃(100)", "semiconductor": "beta-Ga2O3", "semiconductor_face": "(100)", "contact": "PdSn3", "contact_structure": "relaxed from COD 1536193", "contact_space_group": "Cmce", "spin": "none, so any magnetic order is left out", "terminating_element": null, "segregated_element": null, "method": "Periodic cells of alternating semiconductor and contact, each with two interfaces and its own orientation of the contact, which takes the strain. The learned potential PET-MAD chose each cell's endings and arrangement. The DFT code then relaxed all but the semiconductor's middle in r²SCAN (PAW, 480 eV). A barrier joins r²SCAN's Fermi level to the bulk's HSE06 band edges through the electrostatic potential in that middle. It and the interface energy are means of the cell's two interfaces. The interface energy is against the bulk semiconductor and the strained contact, whose strain energy is the learned potential's, at the chemical potentials given, which are in the middle of any range that is left free, and against the pure element for any added atoms. That with no reservoir has each cell at the potentials that favour it least, of those that the two crystals allow. A relaxation has settled once its forces are under 0.12 eV/Å and the next step promises under 0.03 eV, or once they are under 0.35 eV/Å and two steps have gained under 0.03 eV.", "check_against_measurements": {"summary": "This method failed its comparison with measurements on such contacts. Against published electron barriers of 28 contacts on ZnO and β-Ga₂O₃, it was 0.57 eV off (root mean square), and 0.28 eV too low on average. The difference between two contacts was 0.75 eV off, which is worse than the 0.25 eV of predicting none, as it makes barriers vary with the metal far more than measured ones do. Compounds and interface energies are unchecked. That comparison came before the search was made to favour stoichiometric faces, and a rerun of most of its cases was still worse than predicting none. The calculated gaps of ZnO and β-Ga₂O₃ are only 2.50 and 4.19 eV, against a measured 3.35 (as quoted in Allen's thesis, University of Canterbury, 2008) and 4.88 (as quoted by Mock et al., Physical Review B 96, 245205, 2017), so hole barriers are probably too low. So these values are this method's, and aren't known to be a real contact's.", "properties": {}}, "notes": ["every interface is clean and at 0 K; the search lets the outer 3 to 4 Å of each crystal mix, which for a reactive metal can take up most or all of the contact, as that may be only 11 Å thick", "the search is short and can miss the lowest arrangement, and the barriers have no image lowering or band bending", "the k-mesh is shifted to leave out the zone's centre, so states at a band's very edge aren't sampled; a negative barrier means that the Fermi level lies in the band, and its size is rough", "in choosing the cells, any more or less O than a stoichiometric face has was priced at whichever end of the semiconductor's range of chemical potentials favours it least"], "caution": "Some of these results are doubtful; see the notes after them.", "electron_barrier_eV": 0.45, "hole_barrier_eV": 3.73, "hse06_band_gap_eV": 4.19, "interface_energy_J_per_m2": 1.2, "interface_energy_with_no_reservoir_J_per_m2": 1.25, "values_are": "means over the cells", "cells_without_a_result": 0, "barrier_standard_error_eV": 0.19, "barrier_standard_error_is": "from the 0.27 eV by which such a contact's cells usually scatter", "chemical_potentials_against_the_elements_eV": {"Ga": -2.61, "O": -1.74, "Pd": -0.6, "Sn": -0.2}, "cells": [{"contact_face": "(201)", "contact_strains_percent": [7.0, -6.3], "area_angstrom2": 70.6, "formula": "Ga64O96Pd13Sn37", "electron_barrier_eV": 0.43, "hole_barrier_eV": 3.76, "interface_energy_J_per_m2": 1.19, "k_mesh": [4, 2, 1], "largest_force_eV_per_angstrom": 0.091, "relaxation_settled": true, "thickest_mixed_layer_angstrom": 0.0, "contact_atoms": 50, "contact_atoms_over_3.6_angstrom_from_the_semiconductors": 43, "structure_from_the_learned_potential": {"lattice_angstrom": [[-6.077, 0.0, 0.0], [-3.038, -11.616, 0.0], [1.017, 4.69, 42.215]], "species": ["Sn", "Sn", "Sn", "Pd", "Sn", "Sn", "Pd", "Pd", "Sn", "Sn", "Sn", "O", "O", "O", "O", "O", "O", "O", "O", "Ga", "Ga", "Ga", "Ga", "Ga", "Ga", "Ga", "Ga", "O", "O", "O", "O", "O", "O", "O", "O", "Ga", "Ga", "Ga", "Ga", "Ga", "Ga", "Ga", "Ga", "O", "O", "O", "O", "O", "O", "O", "O", "O", "O", "O", "O", "O", "O", "O", "O", "Ga", "Ga", "Ga", "Ga", "Ga", "Ga", "Ga", "Ga", "O", "O", "O", "O", "O", "O", "O", "O", "Ga", "Ga", "Ga", "Ga", "Ga", "Ga", "Ga", "Ga", "O", "O", "O", "O", "O", "O", "O", "O", "O", "O", "O", "O", "O", "O", "O", "O", "Ga", "Ga", "Ga", "Ga", "Ga", "Ga", "Ga", "Ga", "O", "O", "O", "O", "O", "O", "O", "O", "Ga", "Ga", "Ga", "Ga", "Ga", "Ga", "Ga", "Ga", "O", "O", "O", "O", "O", "O", "O", "O", "O", "O", "O", "O", "O", "O", "O", "O", "Ga", "Ga", "Ga", "Ga", "Ga", "Ga", "Ga", "Ga", "O", "O", "O", "O", "O", "O", "O", "O", "Ga", "Ga", "Ga", "Ga", "Ga", "Ga", "Ga", "Ga", "O", "O", "O", "O", "O", "O", "O", "O", "Sn", "Sn", "Pd", "Sn", "Sn", "Sn", "Pd", "Sn", "Sn", "Pd", "Sn", "Sn", "Sn", "Sn", "Pd", "Sn", "Sn", "Pd", "Sn", "Sn", "Sn", "Sn", "Pd", "Sn", "Sn", "Pd", "Sn", "Sn", "Sn", "Sn", "Pd", "Sn", "Sn", "Pd", "Sn", "Sn", "Sn", "Sn", "Pd"], "cartesian_positions_angstrom": [[-6.688, -7.907, -16.361], [-7.753, -11.763, -16.322], [-1.712, -0.752, -15.263], [-5.856, -2.668, -15.357], [-4.609, -9.423, -14.456], [-7.102, -5.22, -14.678], [-8.688, -7.622, -14.555], [-2.72, -3.168, -14.382], [-4.193, -5.428, -14.066], [-7.478, -9.934, -13.645], [-4.429, -1.325, -13.46], [-4.559, -4.116, -11.025], [-4.553, -9.926, -11.024], [-1.509, -4.161, -11.024], [-7.592, -9.946, -11.067], [-4.574, -1.577, -11.047], [-4.558, -7.385, -11.0], [-7.59, -7.425, -10.987], [-1.517, -1.617, -11.003], [-6.054, -8.646, -10.719], [-3.008, -2.912, -10.747], [-6.105, -2.905, -10.722], [-3.055, -8.64, -10.734], [-4.556, -5.751, -10.077], [-1.515, -5.784, -10.077], [-4.556, -11.576, -10.105], [-7.598, -11.557, -10.07], [-6.073, -5.741, -9.044], [-3.037, -5.741, -9.047], [-6.075, -11.559, -9.06], [-3.042, -11.559, -9.057], [-6.076, -8.716, -8.846], [-3.042, -2.889, -8.865], [-6.072, -2.891, -8.85], [-3.034, -8.716, -8.855], [-7.596, -8.67, -7.802], [-4.553, -8.673, -7.806], [-1.523, -2.863, -7.812], [-4.553, -2.864, -7.805], [-6.075, -5.848, -7.056], [-3.037, -5.847, -7.056], [-3.037, -0.039, -7.056], [-0.002, -0.042, -7.055], [-4.555, -7.048, -7.0], [-7.595, -7.046, -6.997], [-4.556, -1.237, -7.002], [-1.52, -1.24, -7.002], [-7.595, -10.274, -6.896], [-4.556, -10.275, -6.895], [-4.555, -4.464, -6.894], [-1.519, -4.46, -6.895], [-3.038, -11.461, -5.068], [-6.077, -11.461, -5.068], [-6.076, -5.652, -5.068], [-3.038, -5.653, -5.068], [-3.038, -8.846, -4.931], [-6.076, -8.846, -4.931], [-6.076, -3.038, -4.931], [-3.038, -3.038, -4.931], [-7.596, -10.055, -4.864], [-4.557, -10.055, -4.864], [-4.557, -4.247, -4.864], [-1.519, -4.247, -4.864], [-6.076, -1.428, -4.054], [-3.038, -1.428, -4.054], [-6.076, -7.236, -4.054], [-3.038, -7.236, -4.054], [-4.557, -1.385, -3.02], [-1.519, -1.385, -3.02], [-4.557, -7.193, -3.02], [-7.596, -7.193, -3.02], [-7.596, -10.19, -2.931], [-4.557, -10.19, -2.931], [-4.557, -4.382, -2.931], [-1.519, -4.382, -2.931], [-6.076, -10.147, -1.897], [-3.038, -10.147, -1.897], [-3.038, -4.339, -1.897], [-6.076, -4.339, -1.897], [-4.557, -1.52, -1.087], [-1.519, -1.52, -1.087], [-4.557, -7.328, -1.087], [-7.596, -7.328, -1.087], [-3.038, -2.729, -1.02], [-6.076, -2.729, -1.02], [-3.038, -8.537, -1.02], [-6.076, -8.537, -1.02], [-3.038, -0.118, -0.913], [-6.076, -0.118, -0.913], [-3.038, -5.926, -0.913], [-6.076, -5.926, -0.913], [-4.557, -1.303, 0.913], [-1.519, -1.303, 0.913], [-4.557, -7.111, 0.913], [-7.596, -7.111, 0.913], [-7.596, -10.308, 1.02], [-4.557, -10.308, 1.02], [-4.557, -4.5, 1.02], [-1.519, -4.5, 1.02], [-6.076, -11.517, 1.087], [-3.038, -11.517, 1.087], [-3.038, -5.709, 1.087], [-6.076, -5.709, 1.087], [-4.557, -2.89, 1.897], [-1.519, -2.89, 1.897], [-4.557, -8.698, 1.897], [-7.596, -8.698, 1.897], [-3.038, -2.847, 2.931], [-6.076, -2.847, 2.931], [-3.038, -8.655, 2.931], [-6.076, -8.655, 2.931], [-3.038, -0.036, 3.02], [-6.076, -0.036, 3.02], [-3.038, -5.844, 3.02], [-6.076, -5.844, 3.02], [-4.557, -11.61, 4.054], [-7.596, -11.61, 4.054], [-1.519, -5.802, 4.054], [-4.557, -5.802, 4.054], [-3.038, -2.982, 4.864], [-6.076, -2.982, 4.864], [-3.038, -8.79, 4.864], [-6.076, -8.79, 4.864], [-1.519, -4.192, 4.931], [-4.557, -4.192, 4.931], [-7.596, -10.0, 4.931], [-4.557, -10.0, 4.931], [-1.519, -1.576, 5.069], [-4.556, -1.576, 5.068], [-7.596, -7.384, 5.069], [-4.556, -7.384, 5.071], [-6.077, -2.768, 6.893], [-3.036, -2.766, 6.896], [-3.036, -8.572, 6.894], [-6.078, -8.572, 6.893], [-6.079, -5.992, 7.008], [-3.039, -5.997, 7.018], [-6.073, -0.179, 6.996], [-3.04, -0.182, 7.008], [-7.595, -7.189, 7.058], [-4.562, -7.187, 7.058], [-4.56, -1.384, 7.055], [-1.517, -1.38, 7.055], [-6.078, -4.364, 7.817], [-3.035, -4.364, 7.813], [-3.03, -10.172, 7.802], [-6.081, -10.17, 7.805], [-1.519, -4.339, 8.862], [-4.556, -4.339, 8.854], [-7.596, -10.125, 8.865], [-4.554, -10.122, 8.841], [-7.592, -7.312, 9.06], [-4.568, -7.31, 9.059], [-4.564, -1.484, 9.044], [-1.511, -1.485, 9.042], [-3.042, -7.222, 10.069], [-3.037, -1.506, 10.061], [-6.08, -7.27, 10.109], [-6.077, -1.485, 10.092], [-4.562, -4.363, 10.737], [-1.518, -4.362, 10.753], [-7.573, -10.229, 10.742], [-4.576, -10.217, 10.701], [-3.041, -5.622, 11.02], [-6.076, -5.634, 11.021], [-6.063, -11.47, 10.968], [-3.042, -11.423, 10.977], [-3.043, -3.107, 11.03], [-3.052, -8.864, 11.078], [-6.076, -8.923, 11.059], [-6.077, -3.106, 11.033], [-3.09, -8.746, 13.422], [-2.882, -1.422, 13.899], [-4.73, 0.604, 14.121], [-6.038, -8.96, 13.929], [0.142, -1.9, 14.466], [-5.988, -5.853, 14.562], [-1.738, -3.853, 14.888], [-3.009, -6.254, 15.21], [-0.673, 0.958, 15.879], [-1.728, -1.461, 16.646], [-3.918, -3.22, 16.376], [-3.647, 0.569, 16.612], [-6.706, -7.91, 17.04], [-0.78, -4.008, 17.372], [-4.826, -5.878, 17.293], [-3.573, -8.347, 17.907], [0.252, -0.889, 18.438], [-4.756, -3.442, 19.08], [-2.735, -5.375, 19.067], [-2.805, -1.462, 19.217], [-5.784, -10.026, 19.919], [-5.736, -6.149, 19.897], [-1.679, -8.062, 19.911], [0.243, 1.071, 20.723], [-0.628, -2.979, 20.986], [-1.692, -5.538, 21.659], [-3.731, -7.473, 21.634], [-3.654, -3.538, 21.691], [-3.696, -0.51, 22.46], [-6.786, -8.251, 22.555], [-4.764, -10.19, 22.65], [-0.645, -1.106, 23.379], [-5.773, -5.076, 23.471], [-4.665, -7.642, 24.213], [-2.662, -9.627, 24.312], [-2.775, -5.572, 24.335], [-2.728, -2.533, 25.25], [-5.69, -10.341, 25.349], [-4.694, -0.58, 25.13]]}, "structure_relaxed_in_r2scan": {"lattice_angstrom": [[-6.077, 0.0, 0.0], [-3.038, -11.616, 0.0], [0.993, 4.53, 42.342]], "species": ["Sn", "Sn", "Sn", "Pd", "Sn", "Sn", "Pd", "Pd", "Sn", "Sn", "Sn", "O", "O", "O", "O", "O", "O", "O", "O", "Ga", "Ga", "Ga", "Ga", "Ga", "Ga", "Ga", "Ga", "O", "O", "O", "O", "O", "O", "O", "O", "Ga", "Ga", "Ga", "Ga", "Ga", "Ga", "Ga", "Ga", "O", "O", "O", "O", "O", "O", "O", "O", "O", "O", "O", "O", "O", "O", "O", "O", "Ga", "Ga", "Ga", "Ga", "Ga", "Ga", "Ga", "Ga", "O", "O", "O", "O", "O", "O", "O", "O", "Ga", "Ga", "Ga", "Ga", "Ga", "Ga", "Ga", "Ga", "O", "O", "O", "O", "O", "O", "O", "O", "O", "O", "O", "O", "O", "O", "O", "O", "Ga", "Ga", "Ga", "Ga", "Ga", "Ga", "Ga", "Ga", "O", "O", "O", "O", "O", "O", "O", "O", "Ga", "Ga", "Ga", "Ga", "Ga", "Ga", "Ga", "Ga", "O", "O", "O", "O", "O", "O", "O", "O", "O", "O", "O", "O", "O", "O", "O", "O", "Ga", "Ga", "Ga", "Ga", "Ga", "Ga", "Ga", "Ga", "O", "O", "O", "O", "O", "O", "O", "O", "Ga", "Ga", "Ga", "Ga", "Ga", "Ga", "Ga", "Ga", "O", "O", "O", "O", "O", "O", "O", "O", "Sn", "Sn", "Pd", "Sn", "Sn", "Sn", "Pd", "Sn", "Sn", "Pd", "Sn", "Sn", "Sn", "Sn", "Pd", "Sn", "Sn", "Pd", "Sn", "Sn", "Sn", "Sn", "Pd", "Sn", "Sn", "Pd", "Sn", "Sn", "Sn", "Sn", "Pd", "Sn", "Sn", "Pd", "Sn", "Sn", "Sn", "Sn", "Pd"], "cartesian_positions_angstrom": [[-6.659, -7.884, -16.465], [-7.787, -11.719, -16.46], [-1.703, -0.64, -15.327], [-5.932, -2.642, -15.554], [-4.582, -9.36, -14.626], [-7.127, -5.183, -14.809], [-8.666, -7.504, -14.683], [-2.679, -3.068, -14.476], [-4.227, -5.299, -14.252], [-7.464, -9.926, -13.958], [-4.528, -1.279, -13.643], [-4.562, -4.135, -10.964], [-4.551, -9.938, -10.966], [-1.512, -4.146, -10.967], [-7.597, -9.942, -10.928], [-4.554, -1.619, -10.902], [-4.556, -7.419, -10.945], [-7.593, -7.428, -10.944], [-1.511, -1.623, -10.936], [-6.069, -8.679, -10.719], [-3.022, -2.898, -10.73], [-6.088, -2.895, -10.699], [-3.04, -8.673, -10.717], [-4.558, -5.775, -10.07], [-1.518, -5.783, -10.076], [-4.553, -11.581, -10.081], [-7.594, -11.575, -10.034], [-6.077, -5.758, -9.01], [-3.037, -5.758, -9.012], [-6.062, -11.564, -9.001], [-3.046, -11.567, -8.998], [-6.072, -8.704, -8.816], [-3.034, -2.905, -8.822], [-6.077, -2.904, -8.805], [-3.039, -8.702, -8.814], [-7.594, -8.669, -7.801], [-4.556, -8.67, -7.795], [-1.522, -2.862, -7.793], [-4.551, -2.863, -7.8], [-6.076, -5.855, -7.058], [-3.037, -5.856, -7.058], [-3.034, -0.047, -7.052], [-0.0, -0.05, -7.051], [-4.557, -7.054, -6.945], [-7.595, -7.056, -6.946], [-4.554, -1.247, -6.95], [-1.519, -1.251, -6.935], [-7.594, -10.274, -6.862], [-4.556, -10.274, -6.857], [-4.555, -4.467, -6.862], [-1.52, -4.468, -6.86], [-3.036, -11.453, -5.034], [-6.077, -11.452, -5.033], [-6.076, -5.644, -5.035], [-3.038, -5.645, -5.034], [-3.038, -8.846, -4.931], [-6.076, -8.846, -4.931], [-6.076, -3.038, -4.931], [-3.038, -3.038, -4.931], [-7.596, -10.055, -4.864], [-4.557, -10.055, -4.864], [-4.557, -4.247, -4.864], [-1.519, -4.247, -4.864], [-6.076, -1.428, -4.054], [-3.038, -1.428, -4.054], [-6.076, -7.236, -4.054], [-3.038, -7.236, -4.054], [-4.557, -1.385, -3.02], [-1.519, -1.385, -3.02], [-4.557, -7.193, -3.02], [-7.596, -7.193, -3.02], [-7.596, -10.19, -2.931], [-4.557, -10.19, -2.931], [-4.557, -4.382, -2.931], [-1.519, -4.382, -2.931], [-6.076, -10.147, -1.897], [-3.038, -10.147, -1.897], [-3.038, -4.339, -1.897], [-6.076, -4.339, -1.897], [-4.557, -1.52, -1.087], [-1.519, -1.52, -1.087], [-4.557, -7.328, -1.087], [-7.596, -7.328, -1.087], [-3.038, -2.729, -1.02], [-6.076, -2.729, -1.02], [-3.038, -8.537, -1.02], [-6.076, -8.537, -1.02], [-3.038, -0.118, -0.913], [-6.076, -0.118, -0.913], [-3.038, -5.926, -0.913], [-6.076, -5.926, -0.913], [-4.557, -1.303, 0.913], [-1.519, -1.303, 0.913], [-4.557, -7.111, 0.913], [-7.596, -7.111, 0.913], [-7.596, -10.308, 1.02], [-4.557, -10.308, 1.02], [-4.557, -4.5, 1.02], [-1.519, -4.5, 1.02], [-6.076, -11.517, 1.087], [-3.038, -11.517, 1.087], [-3.038, -5.709, 1.087], [-6.076, -5.709, 1.087], [-4.557, -2.89, 1.897], [-1.519, -2.89, 1.897], [-4.557, -8.698, 1.897], [-7.596, -8.698, 1.897], [-3.038, -2.847, 2.931], [-6.076, -2.847, 2.931], [-3.038, -8.655, 2.931], [-6.076, -8.655, 2.931], [-3.038, -0.036, 3.02], [-6.076, -0.036, 3.02], [-3.038, -5.844, 3.02], [-6.076, -5.844, 3.02], [-4.557, -11.61, 4.054], [-7.596, -11.61, 4.054], [-1.519, -5.802, 4.054], [-4.557, -5.802, 4.054], [-3.038, -2.982, 4.864], [-6.076, -2.982, 4.864], [-3.038, -8.79, 4.864], [-6.076, -8.79, 4.864], [-1.519, -4.192, 4.931], [-4.557, -4.192, 4.931], [-7.596, -10.0, 4.931], [-4.557, -10.0, 4.931], [-1.52, -1.583, 5.038], [-4.558, -1.584, 5.037], [-7.597, -7.394, 5.033], [-4.557, -7.394, 5.035], [-6.078, -2.766, 6.861], [-3.039, -2.765, 6.862], [-3.038, -8.573, 6.863], [-6.08, -8.573, 6.861], [-6.079, -5.98, 6.936], [-3.04, -5.984, 6.946], [-6.076, -0.174, 6.953], [-3.042, -0.176, 6.957], [-7.596, -7.183, 7.05], [-4.562, -7.182, 7.051], [-4.56, -1.377, 7.06], [-1.519, -1.374, 7.059], [-6.081, -4.371, 7.8], [-3.038, -4.369, 7.799], [-3.033, -10.175, 7.809], [-6.085, -10.174, 7.807], [-1.522, -4.342, 8.823], [-4.56, -4.342, 8.815], [-7.598, -10.139, 8.839], [-4.559, -10.134, 8.816], [-7.591, -7.277, 9.0], [-4.568, -7.277, 9.0], [-4.564, -1.486, 9.012], [-1.516, -1.488, 9.008], [-3.041, -7.239, 10.037], [-3.039, -1.483, 10.06], [-6.08, -7.272, 10.074], [-6.079, -1.471, 10.08], [-4.562, -4.364, 10.715], [-1.521, -4.36, 10.731], [-7.586, -10.198, 10.756], [-4.572, -10.188, 10.709], [-3.042, -5.621, 10.952], [-6.08, -5.626, 10.951], [-6.068, -11.45, 10.928], [-3.05, -11.425, 10.931], [-3.045, -3.112, 10.964], [-3.043, -8.88, 10.954], [-6.078, -8.913, 10.966], [-6.076, -3.111, 10.968], [-3.151, -8.676, 13.514], [-2.888, -1.324, 14.038], [-4.733, 0.69, 14.117], [-6.003, -8.906, 14.218], [0.146, -1.844, 14.533], [-5.934, -5.85, 14.567], [-1.732, -3.836, 14.861], [-2.849, -6.339, 15.341], [-0.699, 1.039, 15.862], [-1.727, -1.368, 16.658], [-3.891, -3.194, 16.363], [-3.648, 0.687, 16.668], [-6.799, -7.803, 17.188], [-0.755, -3.992, 17.328], [-4.794, -5.913, 17.267], [-3.657, -8.444, 18.042], [0.248, -0.916, 18.474], [-4.732, -3.453, 19.067], [-2.673, -5.375, 19.026], [-2.795, -1.458, 19.217], [-5.783, -10.094, 19.913], [-5.672, -6.131, 19.921], [-1.656, -8.075, 19.947], [0.255, 1.048, 20.708], [-0.587, -2.956, 21.022], [-1.678, -5.485, 21.605], [-3.719, -7.441, 21.675], [-3.659, -3.507, 21.682], [-3.735, -0.531, 22.51], [-6.775, -8.336, 22.548], [-4.764, -10.27, 22.591], [-0.685, -1.156, 23.444], [-5.78, -5.145, 23.488], [-4.674, -7.724, 24.262], [-2.661, -9.687, 24.228], [-2.775, -5.61, 24.238], [-2.748, -2.583, 25.27], [-5.655, -10.378, 25.357], [-4.68, -0.629, 25.172]]}}, {"contact_face": "(201)", "contact_strains_percent": [7.0, -6.3], "area_angstrom2": 70.6, "formula": "Ga64O96Pd13Sn37", "electron_barrier_eV": 0.48, "hole_barrier_eV": 3.71, "interface_energy_J_per_m2": 1.22, "k_mesh": [4, 2, 1], "largest_force_eV_per_angstrom": 0.104, "relaxation_settled": true, "thickest_mixed_layer_angstrom": 0.0, "contact_atoms": 50, "contact_atoms_over_3.6_angstrom_from_the_semiconductors": 43, "structure_from_the_learned_potential": {"lattice_angstrom": [[-6.077, 0.0, 0.0], [-3.038, -11.616, 0.0], [-0.848, 3.676, 42.411]], "species": ["Sn", "Sn", "Pd", "Sn", "Sn", "Sn", "Pd", "Sn", "Sn", "O", "O", "O", "O", "O", "O", "O", "O", "Ga", "Ga", "Ga", "Ga", "Ga", "Ga", "Ga", "Ga", "O", "O", "O", "O", "O", "O", "O", "O", "Ga", "Ga", "Ga", "Ga", "Ga", "Ga", "Ga", "Ga", "O", "O", "O", "O", "O", "O", "O", "O", "O", "O", "O", "O", "O", "O", "O", "O", "Ga", "Ga", "Ga", "Ga", "Ga", "Ga", "Ga", "Ga", "O", "O", "O", "O", "O", "O", "O", "O", "Ga", "Ga", "Ga", "Ga", "Ga", "Ga", "Ga", "Ga", "O", "O", "O", "O", "O", "O", "O", "O", "O", "O", "O", "O", "O", "O", "O", "O", "Ga", "Ga", "Ga", "Ga", "Ga", "Ga", "Ga", "Ga", "O", "O", "O", "O", "O", "O", "O", "O", "Ga", "Ga", "Ga", "Ga", "Ga", "Ga", "Ga", "Ga", "O", "O", "O", "O", "O", "O", "O", "O", "O", "O", "O", "O", "O", "O", "O", "O", "Ga", "Ga", "Ga", "Ga", "Ga", "Ga", "Ga", "Ga", "O", "O", "O", "O", "O", "O", "O", "O", "Ga", "Ga", "Ga", "Ga", "Ga", "Ga", "Ga", "Ga", "O", "O", "O", "O", "O", "O", "O", "O", "Sn", "Sn", "Sn", "Sn", "Pd", "Sn", "Sn", "Pd", "Pd", "Sn", "Sn", "Pd", "Sn", "Sn", "Sn", "Sn", "Pd", "Sn", "Sn", "Pd", "Sn", "Sn", "Sn", "Sn", "Pd", "Sn", "Sn", "Pd", "Sn", "Sn", "Sn", "Sn", "Pd", "Sn", "Sn", "Pd", "Sn", "Sn", "Sn", "Sn", "Pd"], "cartesian_positions_angstrom": [[-5.258, -9.104, -15.882], [-4.521, -4.716, -15.235], [-3.246, -2.316, -14.905], [-1.423, -4.321, -14.577], [-1.361, -0.371, -14.503], [-1.471, -7.436, -14.0], [-3.216, -9.484, -14.154], [-4.392, 0.108, -13.915], [-4.598, -7.215, -13.421], [-4.56, -9.922, -11.002], [-1.518, -4.137, -11.039], [-7.583, -9.972, -10.993], [-4.559, -4.126, -11.04], [-1.518, -1.608, -11.006], [-4.561, -1.61, -11.001], [-7.592, -7.425, -11.024], [-4.565, -7.364, -11.057], [-6.096, -8.721, -10.699], [-3.014, -8.731, -10.736], [-3.037, -2.871, -10.749], [-6.081, -2.873, -10.734], [-4.555, -11.59, -10.092], [-1.518, -5.764, -10.102], [-7.592, -11.612, -10.058], [-4.557, -5.716, -10.066], [-6.065, -11.553, -9.042], [-6.081, -5.768, -9.053], [-3.044, -11.553, -9.044], [-3.032, -5.767, -9.054], [-6.073, -8.688, -8.838], [-3.039, -8.688, -8.859], [-3.039, -2.907, -8.86], [-6.076, -2.907, -8.851], [-7.6, -8.669, -7.799], [-4.55, -8.671, -7.796], [-4.555, -2.864, -7.81], [-1.521, -2.866, -7.813], [-3.035, -0.044, -7.055], [-0.002, -0.046, -7.055], [-6.078, -5.849, -7.054], [-3.037, -5.847, -7.053], [-7.597, -7.048, -6.987], [-4.555, -7.046, -6.991], [-4.556, -1.239, -7.002], [-1.519, -1.245, -6.992], [-7.596, -10.272, -6.895], [-4.554, -10.272, -6.891], [-4.556, -4.467, -6.897], [-1.52, -4.466, -6.894], [-3.037, -11.461, -5.067], [-6.077, -11.46, -5.067], [-6.076, -5.651, -5.066], [-3.038, -5.65, -5.064], [-3.038, -8.846, -4.931], [-6.076, -8.846, -4.931], [-6.076, -3.038, -4.931], [-3.038, -3.038, -4.931], [-7.596, -10.055, -4.864], [-4.557, -10.055, -4.864], [-4.557, -4.247, -4.864], [-1.519, -4.247, -4.864], [-6.076, -1.428, -4.054], [-3.038, -1.428, -4.054], [-6.076, -7.236, -4.054], [-3.038, -7.236, -4.054], [-4.557, -1.385, -3.02], [-1.519, -1.385, -3.02], [-4.557, -7.193, -3.02], [-7.596, -7.193, -3.02], [-7.596, -10.19, -2.931], [-4.557, -10.19, -2.931], [-4.557, -4.382, -2.931], [-1.519, -4.382, -2.931], [-6.076, -10.147, -1.897], [-3.038, -10.147, -1.897], [-3.038, -4.339, -1.897], [-6.076, -4.339, -1.897], [-4.557, -1.52, -1.087], [-1.519, -1.52, -1.087], [-4.557, -7.328, -1.087], [-7.596, -7.328, -1.087], [-3.038, -2.729, -1.02], [-6.076, -2.729, -1.02], [-3.038, -8.537, -1.02], [-6.076, -8.537, -1.02], [-3.038, -0.118, -0.913], [-6.076, -0.118, -0.913], [-3.038, -5.926, -0.913], [-6.076, -5.926, -0.913], [-4.557, -1.303, 0.913], [-1.519, -1.303, 0.913], [-4.557, -7.111, 0.913], [-7.596, -7.111, 0.913], [-7.596, -10.308, 1.02], [-4.557, -10.308, 1.02], [-4.557, -4.5, 1.02], [-1.519, -4.5, 1.02], [-6.076, -11.517, 1.087], [-3.038, -11.517, 1.087], [-3.038, -5.709, 1.087], [-6.076, -5.709, 1.087], [-4.557, -2.89, 1.897], [-1.519, -2.89, 1.897], [-4.557, -8.698, 1.897], [-7.596, -8.698, 1.897], [-3.038, -2.847, 2.931], [-6.076, -2.847, 2.931], [-3.038, -8.655, 2.931], [-6.076, -8.655, 2.931], [-3.038, -0.036, 3.02], [-6.076, -0.036, 3.02], [-3.038, -5.844, 3.02], [-6.076, -5.844, 3.02], [-4.557, -11.61, 4.054], [-7.596, -11.61, 4.054], [-1.519, -5.802, 4.054], [-4.557, -5.802, 4.054], [-3.038, -2.982, 4.864], [-6.076, -2.982, 4.864], [-3.038, -8.79, 4.864], [-6.076, -8.79, 4.864], [-1.519, -4.192, 4.931], [-4.557, -4.192, 4.931], [-7.596, -10.0, 4.931], [-4.557, -10.0, 4.931], [-1.521, -1.576, 5.068], [-4.556, -1.576, 5.068], [-7.595, -7.384, 5.067], [-4.558, -7.384, 5.067], [-6.077, -2.769, 6.89], [-3.038, -2.766, 6.893], [-3.039, -8.574, 6.889], [-6.075, -8.575, 6.893], [-6.08, -0.183, 6.992], [-6.076, -5.995, 7.001], [-3.038, -5.998, 7.009], [-3.04, -0.181, 7.009], [-4.561, -1.382, 7.058], [-7.594, -7.191, 7.057], [-1.521, -1.384, 7.059], [-4.56, -7.19, 7.057], [-6.072, -4.367, 7.809], [-3.035, -4.366, 7.806], [-3.042, -10.176, 7.796], [-6.076, -10.171, 7.812], [-4.553, -4.345, 8.849], [-1.516, -4.34, 8.848], [-7.606, -10.12, 8.847], [-4.551, -10.124, 8.856], [-4.569, -1.491, 9.042], [-1.515, -1.485, 9.048], [-7.593, -7.31, 9.056], [-4.56, -7.312, 9.058], [-3.044, -1.514, 10.068], [-3.037, -7.221, 10.068], [-6.078, -1.476, 10.093], [-6.077, -7.279, 10.106], [-4.561, -4.356, 10.735], [-7.568, -10.215, 10.714], [-1.508, -4.35, 10.732], [-4.594, -10.223, 10.727], [-6.091, -11.481, 10.964], [-3.035, -11.406, 10.973], [-3.033, -5.624, 11.025], [-6.071, -5.633, 11.012], [-3.039, -3.116, 11.021], [-6.084, -8.937, 11.019], [-6.073, -3.1, 11.03], [-3.037, -8.837, 11.131], [-3.223, -8.529, 13.382], [-5.202, -10.853, 13.903], [-1.96, -5.8, 14.079], [-8.149, -11.174, 14.549], [-6.995, -8.706, 14.805], [-5.194, -6.694, 14.832], [-6.233, -3.017, 15.331], [-3.916, -4.509, 15.621], [-1.017, -0.415, 16.118], [-3.166, -1.992, 16.189], [-5.069, -9.393, 16.632], [-3.99, -6.944, 17.392], [-1.814, -5.175, 17.192], [-8.108, -8.913, 17.261], [-5.037, -0.414, 17.955], [-4.998, -4.406, 18.096], [-0.997, -2.47, 18.094], [-5.06, -11.526, 18.839], [-6.033, -7.422, 19.143], [-7.087, -4.895, 19.908], [-2.983, -6.872, 20.006], [-3.064, -3.0, 19.827], [-2.99, -9.953, 20.629], [-6.117, -2.251, 20.7], [-4.072, -0.34, 20.665], [-6.041, -9.429, 21.424], [-5.112, -5.314, 21.756], [-4.053, -2.788, 22.484], [-2.014, -0.906, 22.463], [-2.069, -4.769, 22.56], [-8.19, -7.886, 23.163], [-5.08, -0.175, 23.303], [-4.064, -9.882, 23.287], [-5.139, -7.334, 23.969], [-5.951, -3.142, 24.476], [-1.114, -0.675, 25.093], [-3.002, -2.688, 25.357], [-6.176, -10.416, 25.015], [-2.989, -5.855, 25.766], [-3.237, -9.636, 26.008], [-7.129, -7.864, 25.748]]}, "structure_relaxed_in_r2scan": {"lattice_angstrom": [[-6.077, 0.0, 0.0], [-3.038, -11.616, 0.0], [-0.828, 3.808, 42.462]], "species": ["Sn", "Sn", "Pd", "Sn", "Sn", "Sn", "Pd", "Sn", "Sn", "O", "O", "O", "O", "O", "O", "O", "O", "Ga", "Ga", "Ga", "Ga", "Ga", "Ga", "Ga", "Ga", "O", "O", "O", "O", "O", "O", "O", "O", "Ga", "Ga", "Ga", "Ga", "Ga", "Ga", "Ga", "Ga", "O", "O", "O", "O", "O", "O", "O", "O", "O", "O", "O", "O", "O", "O", "O", "O", "Ga", "Ga", "Ga", "Ga", "Ga", "Ga", "Ga", "Ga", "O", "O", "O", "O", "O", "O", "O", "O", "Ga", "Ga", "Ga", "Ga", "Ga", "Ga", "Ga", "Ga", "O", "O", "O", "O", "O", "O", "O", "O", "O", "O", "O", "O", "O", "O", "O", "O", "Ga", "Ga", "Ga", "Ga", "Ga", "Ga", "Ga", "Ga", "O", "O", "O", "O", "O", "O", "O", "O", "Ga", "Ga", "Ga", "Ga", "Ga", "Ga", "Ga", "Ga", "O", "O", "O", "O", "O", "O", "O", "O", "O", "O", "O", "O", "O", "O", "O", "O", "Ga", "Ga", "Ga", "Ga", "Ga", "Ga", "Ga", "Ga", "O", "O", "O", "O", "O", "O", "O", "O", "Ga", "Ga", "Ga", "Ga", "Ga", "Ga", "Ga", "Ga", "O", "O", "O", "O", "O", "O", "O", "O", "Sn", "Sn", "Sn", "Sn", "Pd", "Sn", "Sn", "Pd", "Pd", "Sn", "Sn", "Pd", "Sn", "Sn", "Sn", "Sn", "Pd", "Sn", "Sn", "Pd", "Sn", "Sn", "Sn", "Sn", "Pd", "Sn", "Sn", "Pd", "Sn", "Sn", "Sn", "Sn", "Pd", "Sn", "Sn", "Pd", "Sn", "Sn", "Sn", "Sn", "Pd"], "cartesian_positions_angstrom": [[-5.239, -9.082, -15.945], [-4.4, -4.82, -15.384], [-3.225, -2.33, -14.907], [-1.375, -4.392, -14.675], [-1.338, -0.356, -14.6], [-1.406, -7.451, -14.305], [-3.198, -9.444, -14.207], [-4.358, 0.204, -14.096], [-4.649, -7.181, -13.58], [-4.566, -9.928, -10.958], [-1.522, -4.128, -10.971], [-7.59, -9.946, -10.95], [-4.561, -4.124, -10.971], [-1.517, -1.612, -10.951], [-4.563, -1.612, -10.946], [-7.6, -7.415, -10.938], [-4.562, -7.394, -10.908], [-6.09, -8.69, -10.706], [-3.032, -8.699, -10.739], [-3.04, -2.868, -10.73], [-6.08, -2.872, -10.714], [-4.559, -11.578, -10.083], [-1.523, -5.763, -10.071], [-7.596, -11.587, -10.065], [-4.56, -5.736, -10.041], [-6.074, -11.567, -9.011], [-6.087, -5.74, -8.999], [-3.044, -11.566, -9.013], [-3.035, -5.738, -8.999], [-6.081, -8.698, -8.809], [-3.039, -8.701, -8.826], [-3.041, -2.892, -8.822], [-6.078, -2.895, -8.814], [-7.603, -8.667, -7.798], [-4.555, -8.667, -7.803], [-4.557, -2.859, -7.799], [-1.524, -2.86, -7.8], [-3.038, -0.045, -7.06], [-0.003, -0.046, -7.06], [-6.08, -5.855, -7.052], [-3.039, -5.853, -7.052], [-7.6, -7.055, -6.941], [-4.559, -7.053, -6.948], [-4.559, -1.244, -6.949], [-1.521, -1.247, -6.945], [-7.599, -10.273, -6.862], [-4.558, -10.271, -6.863], [-4.559, -4.462, -6.86], [-1.522, -4.462, -6.857], [-3.039, -11.452, -5.034], [-6.077, -11.452, -5.034], [-6.077, -5.645, -5.033], [-3.04, -5.644, -5.031], [-3.038, -8.846, -4.931], [-6.076, -8.846, -4.931], [-6.076, -3.038, -4.931], [-3.038, -3.038, -4.931], [-7.596, -10.055, -4.864], [-4.557, -10.055, -4.864], [-4.557, -4.247, -4.864], [-1.519, -4.247, -4.864], [-6.076, -1.428, -4.054], [-3.038, -1.428, -4.054], [-6.076, -7.236, -4.054], [-3.038, -7.236, -4.054], [-4.557, -1.385, -3.02], [-1.519, -1.385, -3.02], [-4.557, -7.193, -3.02], [-7.596, -7.193, -3.02], [-7.596, -10.19, -2.931], [-4.557, -10.19, -2.931], [-4.557, -4.382, -2.931], [-1.519, -4.382, -2.931], [-6.076, -10.147, -1.897], [-3.038, -10.147, -1.897], [-3.038, -4.339, -1.897], [-6.076, -4.339, -1.897], [-4.557, -1.52, -1.087], [-1.519, -1.52, -1.087], [-4.557, -7.328, -1.087], [-7.596, -7.328, -1.087], [-3.038, -2.729, -1.02], [-6.076, -2.729, -1.02], [-3.038, -8.537, -1.02], [-6.076, -8.537, -1.02], [-3.038, -0.118, -0.913], [-6.076, -0.118, -0.913], [-3.038, -5.926, -0.913], [-6.076, -5.926, -0.913], [-4.557, -1.303, 0.913], [-1.519, -1.303, 0.913], [-4.557, -7.111, 0.913], [-7.596, -7.111, 0.913], [-7.596, -10.308, 1.02], [-4.557, -10.308, 1.02], [-4.557, -4.5, 1.02], [-1.519, -4.5, 1.02], [-6.076, -11.517, 1.087], [-3.038, -11.517, 1.087], [-3.038, -5.709, 1.087], [-6.076, -5.709, 1.087], [-4.557, -2.89, 1.897], [-1.519, -2.89, 1.897], [-4.557, -8.698, 1.897], [-7.596, -8.698, 1.897], [-3.038, -2.847, 2.931], [-6.076, -2.847, 2.931], [-3.038, -8.655, 2.931], [-6.076, -8.655, 2.931], [-3.038, -0.036, 3.02], [-6.076, -0.036, 3.02], [-3.038, -5.844, 3.02], [-6.076, -5.844, 3.02], [-4.557, -11.61, 4.054], [-7.596, -11.61, 4.054], [-1.519, -5.802, 4.054], [-4.557, -5.802, 4.054], [-3.038, -2.982, 4.864], [-6.076, -2.982, 4.864], [-3.038, -8.79, 4.864], [-6.076, -8.79, 4.864], [-1.519, -4.192, 4.931], [-4.557, -4.192, 4.931], [-7.596, -10.0, 4.931], [-4.557, -10.0, 4.931], [-1.524, -1.583, 5.037], [-4.56, -1.582, 5.04], [-7.598, -7.394, 5.038], [-4.561, -7.392, 5.036], [-6.084, -2.77, 6.858], [-3.041, -2.769, 6.863], [-3.048, -8.579, 6.864], [-6.078, -8.582, 6.869], [-6.09, -0.176, 6.956], [-6.084, -5.99, 6.951], [-3.043, -5.991, 6.954], [-3.044, -0.174, 6.974], [-4.567, -1.375, 7.06], [-7.6, -7.192, 7.059], [-1.527, -1.381, 7.062], [-4.565, -7.189, 7.058], [-6.087, -4.373, 7.8], [-3.04, -4.374, 7.801], [-3.064, -10.18, 7.812], [-6.078, -10.176, 7.832], [-4.565, -4.345, 8.811], [-1.525, -4.344, 8.828], [-7.619, -10.134, 8.821], [-4.562, -10.141, 8.867], [-4.581, -1.507, 9.004], [-1.527, -1.5, 9.015], [-7.604, -7.299, 9.01], [-4.569, -7.308, 9.012], [-3.058, -1.511, 10.055], [-3.048, -7.267, 10.054], [-6.088, -1.483, 10.08], [-6.088, -7.292, 10.078], [-4.571, -4.371, 10.71], [-7.602, -10.204, 10.713], [-1.526, -4.371, 10.74], [-4.6, -10.218, 10.796], [-6.124, -11.477, 10.899], [-3.042, -11.438, 10.939], [-3.06, -5.631, 10.929], [-6.078, -5.639, 10.938], [-3.054, -3.125, 10.975], [-6.111, -8.933, 10.959], [-6.083, -3.118, 10.981], [-3.034, -8.878, 11.049], [-3.236, -8.391, 13.525], [-5.178, -10.748, 13.877], [-1.797, -5.673, 14.032], [-8.114, -10.967, 14.563], [-7.027, -8.564, 14.985], [-5.215, -6.606, 14.875], [-6.161, -3.121, 15.3], [-3.832, -4.522, 15.632], [-0.952, -0.532, 15.914], [-3.125, -2.004, 16.251], [-4.998, -9.468, 16.615], [-4.013, -6.968, 17.411], [-1.758, -5.273, 17.143], [-8.099, -8.946, 17.432], [-5.06, -0.391, 17.959], [-4.971, -4.435, 18.093], [-0.963, -2.423, 18.078], [-5.081, -11.483, 18.855], [-6.047, -7.51, 19.163], [-7.051, -4.918, 19.877], [-2.988, -6.858, 19.996], [-3.034, -3.033, 19.788], [-2.968, -9.946, 20.639], [-6.083, -2.216, 20.664], [-4.032, -0.311, 20.737], [-6.027, -9.41, 21.493], [-5.086, -5.308, 21.734], [-4.02, -2.785, 22.413], [-1.939, -0.917, 22.453], [-2.04, -4.784, 22.526], [-8.176, -7.861, 23.184], [-5.011, -0.125, 23.353], [-4.03, -9.878, 23.317], [-5.111, -7.292, 23.946], [-6.012, -3.204, 24.313], [-1.065, -0.695, 25.1], [-3.093, -2.559, 25.216], [-6.12, -10.364, 25.077], [-2.961, -5.685, 25.694], [-3.168, -9.544, 26.042], [-7.096, -7.7, 25.752]]}}], "notes_on_the_results": {"notes": ["the valence edge is the highest level on the k-mesh, without spin–orbit coupling, so the gap and the hole barrier may be a little over this method's converged values"]}, "run_times": ["structure search with the learned potential PET-MAD, 2 runs (210 atoms): 810 to 882 s each on 16 vCPUs (AMD EPYC).", "r²SCAN relaxation, 2 runs (210 atoms): 439 to 470 s each on 16 vCPUs (AMD EPYC).", "r²SCAN single point (210 atoms): 851 s on 16 vCPUs (AMD EPYC).", "r²SCAN single point (210 atoms): 230 s on 16 vCPUs (AMD EPYC)."]}